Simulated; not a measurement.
{"formula": "KPu(SO4)2", "space_group": "P-1", "property": "Bader charges", "method": {"name": "r²SCAN+U (U = 1 eV on Pu), with Bader's analysis of the density", "program": "our DFT code", "known_error": "In our tests on over 100 crystals, our DFT code's and VASP's mean charges of an element differed by 0.01 e in the median, and by about 0.3 e at most, in perchlorates, where our DFT code's match a calculation with all the electrons."}, "notes": ["A Bader charge is not an oxidation state: in a salt it's usually smaller, and in an alloy it also counts how the atoms share the space.", "Our own script averages the atoms' charges, and gives any maximum of the density on a bond between two like atoms of a non-metal or metalloid to those atoms.", "The values leave out spin–orbit coupling.", "The remaining notes are on the crystal's structure and ground state.", "r²SCAN+U can choose the wrong magnetic order, or give one to a crystal that really has none."], "caution": "The crystal's structure or ground state is in some doubt; see the notes after the results.", "structure": {"cell": {"a": 5.408, "b": 6.964, "c": 8.429, "alpha": 86.37, "beta": 87.78, "gamma": 88.08}, "sites": [["K", "2i", 0.2446, 0.1519, 0.3168], ["Pu", "2i", 0.1866, 0.3151, 0.8006], ["S", "2i", 0.2605, 0.6708, 0.4279], ["S", "2i", 0.2796, 0.8029, 0.9517], ["O", "2i", 0.0349, 0.801, 0.4183], ["O", "2i", 0.1174, 0.6428, 0.916], ["O", "2i", 0.1691, 0.884, 0.0969], ["O", "2i", 0.2416, 0.5365, 0.2999], ["O", "2i", 0.2656, 0.5744, 0.5874], ["O", "2i", 0.2884, 0.9496, 0.8181], ["O", "2i", 0.4662, 0.2748, 0.0208], ["O", "2i", 0.484, 0.7874, 0.3973]], "relaxed_in": "r²SCAN+U (U = 1 eV on Pu)", "starting_structure": "a guess, made by putting other elements into another crystal's structure, and relaxing or resizing it with learned potentials"}, "values": {"mean_charges_e": {"K": 0.9, "Pu": 2.33, "S": 4.08, "O": -1.42}, "mean_basin_volumes_Å3": {"K": 18.0, "Pu": 18.0, "S": 3.4, "O": 14.4}}, "ground_state": {"method": "r²SCAN+U", "program": "our DFT code", "energy_above_hull_meV_per_atom": 0, "magnetic_order": "ferromagnetic", "kind_of_order_is_decided_in_this_method": false}, "notes_on_the_results": {"notes": ["The remaining notes are on the crystal's structure and ground state.", "The ground state's moments on plutonium are the spins alone, without the orbital moments that spin–orbit coupling brings. The real moments on plutonium, and their order, may be quite different, or they may vanish.", "The magnetic order is undecided, since the lowest states are too close to rank with confidence."]}, "run_times": {"this_property": ["Our DFT code, r²SCAN+U single point with Bader charges (24 atoms, 120 k-points, spin-polarised): 1.8 min on 16 vCPUs (Intel Xeon)."]}}